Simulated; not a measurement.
{"formula": "Be2InO2(PO4)", "space_group": "C2/c", "property": "spin–orbit splittings at the band edges", "method": {"name": "r²SCAN with spin–orbit coupling", "program": "dft", "known_error": "In our tests on 11 semiconductors with no atom heavier than tellurium, r²SCAN's split-off energies were typically 5% under the measured ones (in Carrier and Wei, arXiv:cond-mat/0403409), while its gaps are usually too narrow, and its spin splittings have had only one test against measurement (Sakano et al., arXiv:1205.3005)."}, "notes": ["The bands, and so the gap, were made self-consistent with spin–orbit coupling, with no atom moved.", "The crystal has an inversion, which with time reversal keeps every level twofold, so no band's spins are split.", "Coordinates of k are in the reciprocal axes of the conventional cell.", "The remaining notes are on the crystal's structure and ground state.", "The gap in r²SCAN is typically 20 to 30% too narrow, by our tests."], "values": {"r²SCAN_gap_without_the_coupling_eV": 4.07, "r²SCAN_gap_with_the_coupling_eV": 4.07, "valence_top_at": "zone-boundary point k = (0.5, 0.5, 0)", "conduction_bottom_at": "Γ", "valence_spin_splitting_meV": 0, "valence_spin_splitting_coefficient_α_eV_Å": 0, "conduction_spin_splitting_meV": 0, "conduction_spin_splitting_coefficient_α_eV_Å": 0}, "structure": {"cell": {"a": 9.49, "b": 10.426, "c": 4.966, "beta": 114.64}, "sites": [["Be", "8f", 0.2259, 0.0786, 0.3629], ["In", "4e", 0, 0.8934, 0.25], ["P", "4e", 0, 0.299, 0.25], ["O", "8f", 0.1015, 0.3738, 0.522], ["O", "8f", 0.1064, 0.2099, 0.1581], ["O", "8f", 0.1635, 0.0289, 0.5988]], "relaxed_in": "r²SCAN", "starting_structure": "a calculated one from the Alexandria database"}, "ground_state": {"method": "r²SCAN", "program": "dft", "energy_above_hull_meV_per_atom": 81, "magnetic_order": "none"}, "notes_on_the_results": {"notes": ["Without the coupling, neither edge is a threefold level that lies clear of the other bands, so no split-off energy is given."]}, "run_times": {"this_property": ["r²SCAN+SOC single point with band energies (20 atoms, 45 k-points, with a search for the band edges over many further k-points): 13 s on 16 vCPUs (Intel Xeon)."]}}